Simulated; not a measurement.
{"formula": "Fe2Al9", "space_group": "P2_1/c", "property": "a calculation that gave no result", "of": {"calculation": "a slab", "settings": {"faces": 3, "most_electrons": 2100, "hybrid_electrons": 1200, "states": true, "thickness": 12, "hybrid": false}, "face": "(0 0 1)", "cut": "2 of 2"}, "method": {"name": "a slab, for the crystal as relaxed in r²SCAN", "program": "dft"}, "notes": ["The remaining notes are on the crystal's structure and ground state.", "r²SCAN puts the magnetic metals Cr, Fe and Co too low in energy beside many of their compounds, so one that has been made can seem unstable, most of all where that element is among its competing phases."], "caution": "The crystal's structure or ground state is in some doubt; see the notes after the results.", "structure": {"cell": {"a": 6.089, "b": 6.326, "c": 8.601, "beta": 95.08}, "sites": [["Fe", "4e", 0.263, 0.1173, 0.834], ["Al", "2a", 0, 0, 0], ["Al", "4e", 0.0755, 0.6928, 0.2247], ["Al", "4e", 0.2212, 0.1196, 0.5454], ["Al", "4e", 0.3906, 0.6875, 0.4941], ["Al", "4e", 0.4178, 0.0471, 0.2703]], "relaxed_in": "r²SCAN", "starting_structure": "a calculated one from the Materials Project"}, "ground_state": {"method": "r²SCAN", "program": "dft", "energy_above_hull_meV_per_atom": 35, "magnetic_order": "ferromagnetic", "kind_of_order_is_decided_in_this_method": false}, "notes_on_the_results": {"notes": ["The slab of (0 0 1) gave no values. A run needed more time or memory than it was given.", "The remaining notes are on the crystal's structure and ground state.", "The magnetic order is undecided, since the lowest states are too close to rank with confidence. DFT often gives a metal weak moments that the real one lacks, so this one's may not be real."]}, "run_times": {"this_calculation": ["The learned potential PET-OMat, first guess at the structure, which DFT may not use (22 atoms): 9 s on 4 vCPUs (AMD EPYC).", "The learned potential PET-OMat, screening and relaxations of candidate slabs, 3 runs (at most 96 atoms): from 70 s (1 face) to 7.2 min (12 faces) on 16 vCPUs, summing to 10 min.", "r²SCAN relaxation in a fixed cell, 2 runs (spin-polarised, cell with vacuum): 34 min (44 atoms, 30 k-points, 7 steps) and 49 min (66 atoms, 20 k-points, 8 steps) on 16 vCPUs (AMD EPYC).", "r²SCAN relaxation in a fixed cell (44 atoms, 36 k-points, spin-polarised, cell with vacuum, 4 steps): 33 min on 32 vCPUs (AMD EPYC).", "r²SCAN single point, 6 runs (spin-polarised): from 77 s (22 atoms, 693 k-points) to 21 min (66 atoms, 42 k-points, cell with vacuum) on 16 vCPUs (AMD EPYC), summing to 52 min.", "r²SCAN relaxation in a fixed cell, with its SCF unconverged, 2 runs (spin-polarised, cell with vacuum): 8.6 min (44 atoms, 36 k-points) and 74 min (88 atoms, 18 k-points) on 16 vCPUs (AMD EPYC).", "r²SCAN relaxation in a fixed cell, unfinished (88 atoms, 18 k-points, spin-polarised, cell with vacuum): 5.0 h on 32 vCPUs (AMD EPYC).", "Together these used 238 vCPU-hours."]}}